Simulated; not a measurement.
{"formula": "HgMoO4", "space_group": "C2/c", "property": "relaxed structure and formation energy", "method": {"name": "r²SCAN", "program": "dft", "known_error": "On oxides and halides in our tests, it missed measured formation enthalpies by 0.07 eV per atom and volumes by 1% on average. Its competing phases and elements may have used any of our builds. Put on one zero, their energies agreed within 0.13 meV per atom in nine of ten, but about one magnetic run in fifty ended in another state."}, "notes": ["A learned potential took the relaxation's first steps, and DFT finished it. No distortion of lower symmetry was looked for, except any that an order of spins or orbitals brings, so the crystal may be unstable against one.", "The values with spin–orbit coupling rest on a further run, with no atom moved. All the others leave it out.", "The hull is built from a list of measured and predicted phases of these elements, in the same method. Most of those were relaxed by a learned potential and then loosely by DFT, which in a few left the potential's cell as it was.", "In our tests the cohesive energies of 22 transition metals missed by 0.4 eV per atom on average, and a compound carries its elements' errors in proportion.", "A label such as O1 counts that element's sites, in the structure's order.", "The formation energy is relative to solid Hg, bcc Mo and O₂ molecules.", "The gap in r²SCAN is typically 20 to 30% too narrow, by our tests."], "caution": "Some of these results are doubtful; see the notes after them.", "values": {"formation_energy_eV_per_atom": -1.577, "energy_above_hull_meV_per_atom": 0, "cohesive_energy_eV_per_atom": 4.49, "band_gap_eV": 2.58, "gap_is_direct": false, "least_direct_gap_eV": 2.82, "density_g_per_cm3": 7.24, "volume_Å3_per_atom": 13.78, "magnetic_order": "none", "formation_energy_with_spin_orbit_eV_per_atom": -1.574, "band_gap_with_spin_orbit_eV": 2.53, "least_direct_gap_with_spin_orbit_eV": 2.78, "dimensions_of_bonding": 3, "is_polar": false, "nearest_neighbours_Å": {"Mo–O": 1.72, "Hg–O": 2.04}, "neighbours": {"Hg": "6 O (2 at 2.04, 2 at 2.68 and 2 at 2.81 Å, the nearest two 180° apart) [2 more O at 3.16 Å]", "Mo": "6 O (2 at 1.72, 2 at 1.94 and 2 at 2.27 Å, the nearest two 104° apart) [MoO₆ octahedron, uneven bonds, angles 69 to 105°]", "O1": "2 Mo at 1.94 and 2.27 Å and 1 Hg at 2.04 Å", "O2": "1 Mo at 1.72 Å and 2 Hg at 2.68 and 2.81 Å"}, "shortest_distances_of_other_pairs_Å": {"Mo–Mo": 3.48, "Hg–Mo": 3.52}, "lowest_mixture_of_other_formulas": [{"formula": "MoO3", "space_group": "P2_1/c", "share_of_atoms": 0.667, "formation_energy_eV_per_atom": -2.069, "structure_is_from": "the Materials Project"}, {"formula": "HgO", "space_group": "Pnma", "share_of_atoms": 0.333, "formation_energy_eV_per_atom": -0.403, "structure_is_from": "the Materials Project"}], "energy_above_that_mixture_meV_per_atom": -63}, "measured": ["Measured at an unlisted temperature: a = 11.282 Å, b = 6.055 Å, c = 5.154 Å and β = 112.27° (Jeitschko and Sleight, Acta Crystallographica B 29, 869, 1973; COD 2107005). The relaxed volume is 1.5% larger. In the measured cell, the relaxed fractional coordinates put every atom within 0.02 Å of its measured place.", "Measured: volume 13.58 Å³/atom (diffraction)."], "structure": {"cell": {"a": 11.279, "b": 6.135, "c": 5.139, "beta": 111.58}, "sites": [["Hg", "4c", 0.25, 0.25, 0], ["Mo", "4e", 0, 0.1911, 0.25], ["O", "8f", 0.0984, 0.0898, 0.0345], ["O", "8f", 0.113, 0.3633, 0.4706]], "relaxed_in": "r²SCAN", "before_relaxation": {"source": "a measured one from the Crystallography Open Database", "space_group": "C2/c", "cell": {"a": 11.282, "b": 6.055, "c": 5.154, "beta": 112.27}, "sites": [["Hg", "4c", 0.25, 0.25, 0], ["Mo", "4e", 0, 0.188, 0.25], ["O", "8f", 0.0982, 0.0906, 0.032], ["O", "8f", 0.1141, 0.3641, 0.4688]]}}, "notes_on_the_results": {"notes": ["Through its 6 O, Hg shares corners with 4 Hg (Hg–O–Hg 94°) and 8 Mo. Through its 6 O, Mo shares edges with 2 Mo, and corners with 8 Hg.", "The MoO₃ in the mixture lies 28 meV per atom below a measured form, which is in space group Pnma (COD 9014987).", "Another structure of this formula, one built by analogy with a form of CdMoO₄, in space group I4_1/a, lies 33 meV per atom above the crystal.", "Not all of this formula's structures in our list were calculated, and another may lie nearer to the crystal in energy than the one that is 33 meV per atom higher.", "The relaxed crystal is itself among the listed phases, one from the Materials Project, and the Materials Project or the COD lists a sample in its space group.", "No moments survive from a start with parallel spins.", "The band gap is indirect, from a point near k = (1.05, 0, −0.47) to a point near k = (0.2, 0, −0.46). The least direct gap lies at a point near k = (0.46, 0, −0.35). Here k is in the reciprocal axes of the conventional cell."]}, "run_times": {"relaxation_and_ground_state": ["r²SCAN single point, 3 runs (12 atoms): from 5 s (48 k-points) to 16 s (240 k-points) on 4 vCPUs (Intel Xeon), summing to 33 s.", "r²SCAN relaxation (12 atoms, 60 k-points, 6 steps): 21 s on 4 vCPUs (Intel Xeon Platinum 8259CL).", "r²SCAN single point with band energies, 3 runs (12 atoms, 60 k-points): from 6 s (bands at 22 k-points) to 16 s (bands at 116 k-points) on 4 vCPUs, summing to 35 s.", "r²SCAN+SOC single point with band energies (12 atoms, 48 k-points, bands at 14 k-points): 25 s on 4 vCPUs (Intel Xeon Platinum 8259CL).", "Together these used 7.6 vCPU-minutes."]}}